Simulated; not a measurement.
{"formula": "FeBO3", "space_group": "P2_1/c", "property": "effective masses", "method": {"name": "r²SCAN+U without spin–orbit coupling or phonons, as the bare bands' conductivity masses, averaged over each edge's carriers at 300 K", "program": "The DFT code and BoltzTraP2 26.3.1"}, "notes": ["A carrier's mass is the harmonic mean over directions.", "The distance to the next band is the least at one k-point, among the states within 0.1 eV of the edge.", "The moments are held in their order, which a real crystal may have lost at 300 K. Another order, even of nearly the same energy, can halve or double a heavy mass.", "These masses can depend strongly on the U, and with the same U two codes differed by a quarter in one of our tests. Real carriers in such a crystal may hop as small polarons, which are left out.", "Coordinates of k are in the reciprocal axes of the conventional cell.", "The remaining notes are on the crystal's structure and ground state.", "In our tests on oxides, the gap in r²SCAN with a U missed measured ones by 0.5 eV on average, and was about as often too wide as too narrow.", "r²SCAN+U can choose the wrong magnetic order, or give one to a crystal that really has none."], "caution": "Some of these results are doubtful; see the notes after them.", "values": {"electron_mass_mₑ": 37, "electron_masses_by_direction_mₑ": {"at 3° from a": 28, "at 3° from the normal to the ab plane": 40, "along b": 48}, "electron_density_of_states_mass_mₑ": 20, "effective_density_of_conduction_states_at_300_K_per_cm3": 2.3e+21, "conduction_bottom_at": "zone-boundary point k = (0.5, 0.5, 0)", "distance_to_the_next_conduction_band_of_its_spin_eV": 0.0, "hole_mass_mₑ": 4.6, "hole_masses_by_direction_mₑ": {"at 25° from [101]": 3.0, "along b": 3.6, "at 18° from [10−1]": 20}, "hole_density_of_states_mass_mₑ": 9.7, "effective_density_of_valence_states_at_300_K_per_cm3": 7.6e+20, "valence_top_at": "near k = (0.22, 0, −0.5)", "distance_to_the_next_valence_band_of_its_spin_eV": 0.0}, "structure": {"cell": {"a": 4.668, "b": 5.019, "c": 10.22, "beta": 113.84}, "sites": [["Fe", "4e", 0.1977, 0.1414, 0.217], ["B", "4e", 0.1096, 0.5928, 0.096], ["O", "4e", 0.018, 0.207, 0.8415], ["O", "4e", 0.101, 0.656, 0.9538], ["O", "4e", 0.4023, 0.0197, 0.6964]], "relaxed_in": "r²SCAN+U (U = 2.5 eV on Fe)", "starting_structure": "a calculated one from the Alexandria database"}, "ground_state": {"method": "r²SCAN+U", "program": "dft", "energy_above_hull_meV_per_atom": 132, "magnetic_order": "antiferromagnetic"}, "notes_on_the_results": {"notes": ["The remaining notes are on the crystal's structure and ground state.", "The crystal lies 132 meV per atom above another structure of this formula, a measured one (COD 1511131) in space group R-3c."], "on_the_method": {"known_error": "We have no test on magnets or on bands as narrow as its electrons' and holes', whose masses depend strongly on the functional and the U, and whose real carriers often hop as small polarons."}}, "run_times": {"this_property": ["r²SCAN+U single point with band energies, 6 runs (20 atoms, 180 k-points, spin-polarised): from 12 s (bands at 1 k-point) to 85 s (bands at 296 k-points) on 16 vCPUs, summing to 4.7 min.", "BoltzTraP2, band interpolation and Boltzmann transport (20 atoms, 24 bands, 526 irreducible k-points): 16 s on 4 vCPUs (AMD EPYC).", "Together these used 77 vCPU-minutes."]}}